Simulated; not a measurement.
{"formula": "La5Te6", "space_group": "C2/m", "property": "Bader charges", "method": {"name": "r²SCAN+rVV10, with Bader's analysis of the density", "program": "our DFT code", "known_error": "In our tests on over 100 crystals, our DFT code's and VASP's mean charges of an element differed by 0.01 e in the median, and by about 0.3 e at most, in perchlorates, where our DFT code's match a calculation with all the electrons."}, "notes": ["A Bader charge is not an oxidation state: in a salt it's usually smaller, and in an alloy it also counts how the atoms share the space.", "Our own script averages the atoms' charges, and gives any maximum of the density on a bond between two like atoms of a non-metal or metalloid to those atoms.", "Electrons between the atoms, as in an electride, count as an atom's unless the density has a maximum there.", "The values leave out spin–orbit coupling."], "values": {"mean_charges_e": {"La": 1.59, "Te": -1.33}, "mean_basin_volumes_Å3": {"La": 24.4, "Te": 45.9}}, "structure": {"cell": {"a": 7.877, "b": 13.641, "c": 7.872, "beta": 109.6}, "sites": [["La", "2a", 0, 0, 0], ["La", "4g", 0, 0.3332, 0], ["La", "4h", 0, 0.1656, 0.5], ["Te", "4i", 0.2563, 0, 0.7444], ["Te", "8j", 0.2443, 0.337, 0.7448]], "relaxed_in": "r²SCAN+rVV10", "starting_structure": "a calculated one from the Alexandria database"}, "ground_state": {"method": "r²SCAN+rVV10", "program": "our DFT code", "energy_above_hull_meV_per_atom": 13, "magnetic_order": "none"}, "run_times": {"this_property": ["Our DFT code, r²SCAN+rVV10 single point with Bader charges (11 atoms, 294 k-points): 33 s on 16 vCPUs (AMD EPYC)."]}}